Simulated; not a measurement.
{"formula": "AgInTe2", "space_group": "I-42d", "property": "the electronic and static permittivities, Born charges and optical vibrations at Γ", "method": {"name": "the dielectric response, starting from the crystal as relaxed in HSE06", "program": "our DFT code", "as_run": ["Our DFT code calculated the response to a field and the vibrations at Γ by perturbation theory in HSE06, for the relaxed crystal. The force constants come from a coarser k-mesh than usual, and are corrected by the change that r²SCAN shows between the two."], "in_general": "Perturbation theory gives the electronic permittivity and, except in most magnets, the Born charges. Where it can't take the ground state's functional, another stands in. Harmonic vibrations give the ions' part. Against measurements, r²SCAN's electronic permittivity was typically 5% off (HSE06's 2%), at worst 31% high or 66% low, and the top frequency 3%. Across 120 crystals, r²SCAN's static permittivity was typically 4% off below 20, and 21% above. Our DFT code gives the electrons' response and force constants. A repeat uses VASP. Our own scripts take slopes where runs give only forces or Berry phases, impose symmetry and sum rules, find the modes, and apply Gonze and Lee's formulas."}, "notes": ["Our DFT code calculated the response to a field and the vibrations at Γ by perturbation theory in HSE06, for the relaxed crystal. The force constants come from a coarser k-mesh than usual, and are corrected by the change that r²SCAN shows between the two."], "caution": "Some of these results are doubtful; see the notes after them.", "values": {"electronic_permittivity": null, "static_permittivity": null, "refractive_index": null, "birefringence": null, "lowest_optical_vibration_at_Γ_in_cm⁻¹": null, "highest_vibration_at_Γ_without_the_longitudinal_shift_in_cm⁻¹": null, "highest_vibration_at_Γ_with_the_longitudinal_shift_in_cm⁻¹": null}, "structure": {"cell": {"a": 6.531, "c": 12.829}, "sites": [["Ag", "4a", 0, 0, 0], ["In", "4b", 0, 0, 0.5], ["Te", "8d", 0.2499, 0.25, 0.125]], "relaxed_in": "HSE06", "starting_structure": "a measured one from the Crystallography Open Database"}, "notes_on_the_results": {"notes": ["This tool's values are printed only as calculated, and are too unsure to count as results. The response to a field didn't converge with the k-points of our usual mesh, and no finer one was run.", "Electronic permittivity ε∞, with the ions held: 7.74 in the plane of a and b and 7.86 along c, with a mean of 7.78. Well below the gap and above the vibrations, the mean gives a refractive index of 2.789, and the birefringence is 0.022, with the higher index for a field along c.", "Born charges in e, as means over directions: Ag +1.22, In +2.79, Te −2.00 (principal values −2.65, −1.79 and −1.57).", "Static permittivity, with the ions free and the cell held: 10.1 in the plane of a and b and 10.8 along c, with a mean of 10.3. Of the 2.52 that the ions add to the mean, 0.99 comes from the vibration at 163 cm⁻¹ (kinetic energy 59% In and 40% Te), 0.45 from that at 165 cm⁻¹ (58% Te and 42% In) and 0.44 from that at 123 cm⁻¹ (58% Te and 37% Ag). The lowest vibration that adds 0.1 or more is at 99 cm⁻¹ (67% Ag, 16% In and 16% Te), and adds 0.21. The polar vibrations' mean frequency, weighted by what each adds and taken over inverse squares, is 139 cm⁻¹. That leaves out those under 99 cm⁻¹, which together add only 0.07.", "Optical vibrations at Γ, without the longitudinal shift, in cm⁻¹: 33* (×2), 46*, 52, 55* (×2), 99* (×2), 113, 113, 121, 123*, 125* (×2), 135, 163* (×2), 165*, 165* (×2), 166. Those marked * are infrared-active. The lowest one's kinetic energy is 54% Ag and 37% Te, and the highest one's 55% In and 45% Te. With the field that a long polar wave brings, the highest frequency in any direction is 181 cm⁻¹, and that vibration's kinetic energy is 52% Te and 48% In."], "on_the_method": {"caveats": ["This tool's values are printed only as calculated, and are too unsure to count as results."]}}, "run_times": {"this_calculation": ["Our DFT code, HSE06 DFPT Γ-point phonons with their ground state (8 atoms, 16 k-points): 6.0 min on 16 vCPUs (AMD EPYC).", "Our DFT code, r²SCAN DFPT Γ-point phonons with their ground state (8 atoms, 16 k-points): 1.7 min on 4 vCPUs (AMD EPYC).", "Our DFT code, r²SCAN DFPT Γ-point phonons with their ground state (8 atoms, 147 k-points): 5.7 min on 16 vCPUs (Intel Xeon).", "Our DFT code, HSE06 single point (8 atoms, 32 k-points): 55 s on 16 vCPUs (AMD EPYC).", "Our DFT code, HSE06 DFPT permittivity and Born charges with their ground state (8 atoms, 32 k-points): 8.0 min on 32 vCPUs (Intel Xeon).", "Together these used 7.8 vCPU-hours."]}}